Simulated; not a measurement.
{"formula": "Ni0.5Co0.5Al", "space_group": "Pm-3m", "property": "random alloy", "of": {"alloy": "Ni1-xCoxAl", "x": 0.5}, "method": {"name": "r²SCAN on a special quasirandom cell of 60 atoms, at 0 K and without the entropy of mixing", "program": "The DFT code, and icet 4.0 for the arrangement", "known_error": "We have no test on such alloys, and in our tests on eight alloys of two metals, the mixing energy missed the measured or fitted one by 17 meV per atom on average, and by 48 in Cu–Au."}, "notes": ["The cell's spins were started in the antiferromagnetic order that was found for CoAl. No other start was tried, so a lower state may exist, and a real alloy's spins may be disordered. The mixing energy is taken from each end member's own lowest state, which for NiAl has no moments.", "In our tests on metals, r²SCAN made strong magnets' moments 14% too large on average, and gave moments to many that have no magnetic order, which can also shift a mixing energy.", "The distances are means over each shared site's 8 nearest atoms.", "r²SCAN puts the magnetic metals Cr, Fe and Co too low in energy beside many of their compounds, so one that has been made can seem unstable, most of all where that element is among its competing phases. In our tests, the formation energies of CoSb, Co₂P, Zr₂Co, HfCo₂, FeGe, FeSi and Cr₃Si lay about 0.1 to 0.2 eV per atom above measured ones, but those of Pt's alloys with Cr or Fe (CrPt₃, FePt, FePt₃ and Fe₃Pt) lay about as far below."], "structure": {"cell": {"a": 2.856}, "sites": [[{"Ni": 0.5, "Co": 0.5}, "1a", 0, 0, 0], ["Al", "1b", 0.5, 0.5, 0.5]], "relaxed_in": "r²SCAN", "starting_structure": "one between the relaxed NiAl and CoAl, both begun in the structure of NiAl, which is a measured one from the Crystallography Open Database"}, "values": {"mixing_energy_meV_per_atom": 12.4, "interaction_parameter_eV_per_shared_site": 0.099, "formation_energy_eV_per_atom": -0.594, "net_spin_moment_μB_per_atom": null, "mean_sizes_of_spin_moments_in_atomic_spheres_μB": {"Ni": 0.12, "Co": 0.87}, "density_g_per_cm3": 6.12, "volume_Å3_per_atom": 11.65, "volume_above_vegards_law_percent": 0.8, "mean_nearest_neighbour_distances_Å": {"Ni–Al": 2.48, "Co–Al": 2.47}}, "ground_state": {"method": "r²SCAN", "program": "dft", "energy_above_hull_meV_per_atom": 19}, "notes_on_the_results": {"notes": ["Among measured and predicted phases the hull is of CoNiAl2 (Fm-3m), and lies 7 meV per atom below the end members in this structure, from which the mixing energy is taken.", "The mixing energy takes the end members on the cell's own k-points, and would be 12.2 meV per atom with them on their usual meshes. In our tests on small cells of metals, the k-points left errors of up to 4 meV per atom in the mixing energy.", "Of its spins, 1 of the 14 on Co ended reversed.", "The cell's net moment of 0.07 μB per atom doesn't count as a value, since it depends on how this one arrangement shares the atoms between the two directions of spin.", "The structure is the supercell's average, in NiAl's symmetry, and the atoms lie up to 0.04 Å from its sites. A learned potential took the relaxation's first steps, and DFT finished it.", "The formation energy is relative to ferromagnetic fcc Ni, ferromagnetic fcc Co (lower in r²SCAN than its usual form) and fcc Al.", "The crystal lies 19 meV per atom above another structure of this formula, one built by analogy with a form of FeCoAl₂, in space group Fm-3m. That structure has a formation energy of −0.613 eV per atom and 11.7 Å³ per atom, and is listed with 4 atoms in its primitive cell. On its own mesh of k-points, that structure's gap is zero in r²SCAN."]}, "run_times": {"this_property": ["r²SCAN single point, 4 runs (2 atoms): from 3 s (500 k-points, spin-polarised) to 3 s (2,916 k-points, spin-polarised, light settings) on 4 vCPUs (Intel Xeon), summing to 12 s.", "r²SCAN relaxation, 2 runs (2 atoms, 5 steps): 4 s (3,456 k-points) and 5 s (9,826 k-points) on 4 vCPUs (Intel Xeon).", "r²SCAN single point with band energies (2 atoms, 2,048 k-points, bands at 288 k-points): 3 s on 4 vCPUs (Intel Xeon).", "The learned potential PET-OMat, first guess at the structure, which DFT may not use (2 atoms): 10 s on 4 vCPUs (AMD EPYC).", "r²SCAN single point, 10 runs: from 4 s (2 atoms, 500 k-points, spin-polarised) to 25 s (2 atoms, 4,500 k-points) on 4 vCPUs (AMD EPYC), summing to 80 s.", "r²SCAN single point, 3 runs (spin-polarised): from 7 s (8 atoms, 864 k-points, light settings) to 9.6 min (60 atoms, 150 k-points) on 16 vCPUs (AMD EPYC), summing to 10 min.", "r²SCAN relaxation, 4 runs (spin-polarised): from 9 s (2 atoms, 4,000 k-points, 5 steps) to 16 s (2 atoms, 10,976 k-points, 4 steps) on 4 vCPUs (AMD EPYC), summing to 46 s.", "r²SCAN relaxation, 2 runs (spin-polarised, 5 steps): 13 s (4 atoms, 5,488 k-points) and 8.7 min (60 atoms, 64 k-points) on 16 vCPUs (AMD EPYC).", "r²SCAN single point with band energies (4 atoms, 5,488 k-points, bands at 405 k-points, spin-polarised): 10 s on 16 vCPUs (AMD EPYC).", "The learned potential PET-OMat, relaxations of the shaken end members, with the choice of their supercell (60 atoms): 23 s on 4 vCPUs (AMD EPYC).", "icet and the learned potential PET-OMat, search for a special quasirandom structure, and its relaxation to start DFT from (60 atoms): 28 s on 4 vCPUs (AMD EPYC).", "Together these used 5.4 vCPU-hours.", "Its runs, timed or not, include those on its pure end members."]}}